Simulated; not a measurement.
{"formula": "Fr2HgCl2F2", "space_group": "I4/mmm", "property": "spin–orbit splittings at the band edges", "method": {"name": "r²SCAN with spin–orbit coupling", "program": "dft", "known_error": "In our tests on 11 semiconductors with no atom heavier than tellurium, r²SCAN's split-off energies were typically 5% under the measured ones (in Carrier and Wei, arXiv:cond-mat/0403409), while its gaps are usually too narrow, and its spin splittings have had only one test against measurement (Sakano et al., arXiv:1205.3005)."}, "notes": ["The bands, and so the gap, were made self-consistent with spin–orbit coupling, with no atom moved.", "The crystal has an inversion, which with time reversal keeps every level twofold, so no band's spins are split.", "Coordinates of k are in the reciprocal axes of the conventional cell.", "The remaining notes are on the crystal's structure and ground state.", "Nearly all the compounds of Fr from which the hull is built are copies of like elements' compounds, so a missing competing phase is likelier than usual.", "The gap of a halide in r²SCAN+rVV10 is typically 25 to 35% too narrow, by our tests."], "structure": {"cell": {"a": 4.946, "c": 16.038}, "sites": [["Fr", "4e", 0, 0, 0.3775], ["Hg", "2a", 0, 0, 0], ["Cl", "4e", 0, 0, 0.1546], ["F", "4c", 0, 0.5, 0]], "relaxed_in": "r²SCAN+rVV10", "starting_structure": "a guess, made by putting other elements into another crystal's structure, with its cell estimated from like compounds, by learned potentials and a fit to DFT's volumes"}, "values": {"r²SCAN_gap_without_the_coupling_eV": 2.71, "r²SCAN_gap_with_the_coupling_eV": 2.64, "valence_top_at": "zone-boundary point k = (0.5, 0.5, 0)", "conduction_bottom_at": "Γ", "valence_spin_splitting_meV": 0, "valence_spin_splitting_coefficient_α_eV_Å": 0, "conduction_spin_splitting_meV": 0, "conduction_spin_splitting_coefficient_α_eV_Å": 0}, "ground_state": {"method": "r²SCAN+rVV10", "program": "dft", "energy_above_hull_meV_per_atom": 0, "magnetic_order": "none"}, "notes_on_the_results": {"notes": ["Without the coupling, neither edge is a threefold level that lies clear of the other bands, so no split-off energy is given."]}, "run_times": {"this_property": ["r²SCAN single point, 2 runs (7 atoms): 10 s (75 k-points) and 14 s (243 k-points) on 4 vCPUs (Intel Xeon).", "r²SCAN single point with band energies, 2 runs (7 atoms, 75 k-points): 11 s (bands at 7 k-points) and 15 s (bands at 39 k-points) on 4 vCPUs (Intel Xeon).", "r²SCAN+SOC single point with band energies (7 atoms, 75 k-points, with a search for the band edges over many further k-points): 41 s on 16 vCPUs (Intel Xeon).", "Together these used 14 vCPU-minutes."]}}